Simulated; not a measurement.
{"formula": "LaCuO3", "space_group": "Pm-3m", "property": "vacancy", "of": {"defect": "La vacancy", "charge": 0}, "method": {"name": "r²SCAN supercell, relaxed in a fixed cell", "program": "dft", "known_error": "In 25 pure metals the vacancy's energy was 0.3 eV from the measured one on average and up to 1.1 eV off, and five vacancies other than O's in compounds with a gap were 0.2 to 1.1 eV too low; no alloy or metallic compound was checked, and of magnetic compounds only two oxides, whose O vacancies were 0.3 and 0.9 eV too high."}, "notes": ["Only the neutral defect was calculated, though in a crystal with a gap a charged one may cost less.", "The remaining notes are on the crystal's structure and ground state.", "A real form can lie above another if it is made at high pressure or temperature. DFT can also misrank two forms, as r²SCAN puts rutile above anatase, and hcp Co above bcc.", "r²SCAN can choose the wrong magnetic order, or give one to a crystal that really has none."], "caution": "The crystal's structure or ground state is in some doubt; see the notes after the results.", "structure": {"cell": {"a": 3.841}, "sites": [["La", "1a", 0, 0, 0], ["Cu", "1b", 0.5, 0.5, 0.5], ["O", "3c", 0, 0.5, 0.5]], "relaxed_in": "r²SCAN", "starting_structure": "a measured one from the Crystallography Open Database"}, "values": {"formation_energy_with_its_atom_put_in_its_element_eV": null, "element_as": null, "change_of_net_moment_muB": null}, "ground_state": {"method": "r²SCAN", "program": "dft", "energy_above_hull_meV_per_atom": 18, "magnetic_order": "antiferromagnetic"}, "notes_on_the_results": {"notes": ["Its energy isn't settled. The crystal itself has a lower form, into which the defect lets it relax. With the atom put back, the supercell of 80 atoms relaxes to 17 meV per atom under the crystal, or 1.32 eV in all. There O has moved furthest, by 0.31 Å, and to within 0.1 Å the space group is Pnma. The electrons or holes that it frees crowd the bands of so small a supercell, which can make its energy far too high. In a supercell of 80 atoms that repeats every 10.9 Å, the calculation gave 11.65 eV for the vacancy, against double hcp La (space group P6_3/mmc). That is after 0.62 eV was taken off, by an estimate, for electrons or holes that crowd the bands. The vacancy is set against the supercell relaxed without it, which lies 1.32 eV under the undistorted crystal. A lone vacancy's energy in this crystal may be very different, so nothing here counts as a value. A learned potential (PET-OMat) finds the crystal itself ready to distort, as DFT does, so DFT started from the undistorted crystal. There was no general search for other minima, and one may be lower. Four further starting structures for DFT had a new bond between two of the vacancy's anions, or one anion moved into the empty site. One of the second kind gave the lowest form. Its lead over the other forms may include the crystal's own gain.", "The remaining notes are on the crystal's structure and ground state.", "The crystal's relaxation began in space group P4/mmm with 5 atoms in the primitive cell, and ended within 0.03 Å of the higher symmetry of space group Pm-3m.", "The crystal lies 18 meV per atom above another structure of this formula, a measured one (COD 1551940) in space group R-3c.", "Without a U, the gap in r²SCAN of a compound with moments on an open d shell can be several times too narrow."]}, "run_times": {"this_property": ["The learned potential PET-OMat, relaxations of a supercell with a vacancy (79 atoms, 1 defect position): 31 s on 16 vCPUs (Intel Xeon).", "r²SCAN relaxation in a fixed cell, 9 runs (16 k-points, spin-polarised): from 65 s (79 atoms, 5 steps) to 10 min (79 atoms, 15 steps) on 16 vCPUs (AMD EPYC), summing to 42 min.", "r²SCAN single point, 10 runs (spin-polarised): from 43 s (79 atoms, 16 k-points) to 6.3 min (79 atoms, 75 k-points) on 16 vCPUs (AMD EPYC), summing to 23 min.", "r²SCAN single point, 2 runs (10 atoms, spin-polarised): 8 s (128 k-points) and 12 s (600 k-points) on 4 vCPUs (AMD EPYC).", "Together these used 18 vCPU-hours.", "Its runs, timed or not, include those on the perfect crystal, but not any shared ones behind its element's energy."]}}